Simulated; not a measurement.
{"formula": "Bi3AsTe3S3", "space_group": "R3m", "property": "lattice thermal conductivity", "of": {"temperature_K": 300}, "method": {"name": "harmonic phonons by finite displacements in r²SCAN+rVV10", "program": "Our DFT code for the forces and phonopy 4.13 for the interpolation, with our own scripts for the force constants and sums", "known_error": "In our tests of r²SCAN, 11 of 136 crystals with a measured structure had an imaginary mode, and in 7 crystals whose lowest mode was at 20i to 73i cm⁻¹, VASP's lay within 9 cm⁻¹ of it."}, "notes": ["Wavevectors q are in the reciprocal axes of the conventional cell.", "The vibrations are calculated without spin–orbit coupling, which can shift them with such heavy atoms.", "The remaining notes are on the crystal's structure and ground state.", "Without spin–orbit coupling, the gap in r²SCAN+rVV10 of a compound of Pb, Bi or Po can be far wider than the real one, as it is in PbTe and Bi₂Te₃.", "With spin–orbit coupling a gap in r²SCAN+rVV10 is usually too narrow, so it needn't be nearer the real one than the gap without."], "caution": "Some of these results are doubtful; see the notes after them.", "structure": {"cell": {"a": 4.109, "c": 58.888}, "sites": [["Bi", "3a", 0, 0, 0], ["Bi", "3a", 0, 0, 0.1049], ["Bi", "3a", 0, 0, 0.4996], ["As", "3a", 0, 0, 0.6104], ["Te", "3a", 0, 0, 0.1977], ["Te", "3a", 0, 0, 0.4072], ["Te", "3a", 0, 0, 0.9176], ["S", "3a", 0, 0, 0.3034], ["S", "3a", 0, 0, 0.6905], ["S", "3a", 0, 0, 0.8029]], "relaxed_in": "r²SCAN+rVV10", "starting_structure": "a calculated one, made by putting other elements into a structure from the Materials Project or the Crystallography Open Database and relaxing it with the learned potential PET-OMat"}, "values": {"conductivity_W_per_m_K": null}, "ground_state": {"method": "r²SCAN+rVV10", "program": "our DFT code", "energy_above_hull_meV_per_atom": 39, "magnetic_order": "none"}, "notes_on_the_results": {"notes": ["No conductivity was calculated, since the Boltzmann equation needs every phonon to be real.", "With so small a gap the electrons are smeared by 0.15 eV, as a metal's are, which can put some of them across it.", "There are imaginary modes at 2 of the 4 wavevectors that were calculated. The lowest calculated mode is 65i cm⁻¹ at q = (0, 1/2, 1). It has 49% of its kinetic energy on S and 40% on As. S moves furthest. So the crystal would distort at 0 K, unless zero-point motion prevents it. Heat can make such a structure stable, which harmonic phonons can't show."]}, "run_times": {"this_property": ["Our DFT code, r²SCAN+rVV10 single point, 71 runs: from 14 s (10 atoms, 392 k-points) to 1.8 min (20 atoms, 196 k-points) on 16 vCPUs (AMD EPYC), summing to 74 min.", "phonopy, phonon spectrum and thermal properties from given force constants (10 atoms): 2 s on 4 vCPUs (AMD EPYC).", "phonopy, phonon density of states from given force constants (10 atoms): 2 s on 4 vCPUs (AMD EPYC).", "Together these used 20 vCPU-hours."]}}